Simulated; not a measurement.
{"formula": "Si", "space_group": "Fd-3m", "property": "point defect", "of": {"defect": "Ir on Si's site"}, "method": {"name": "r²SCAN supercell at one k-point, searched from several starting structures in PBEsol, corrected for its size, and set against HSE06's band edges, with the energies of the states that are stable or nearly so from a larger supercell of 128 atoms", "program": "VASP 6.6.1, with our DFT code for the band edges and the permittivity, and pydefect 0.10.1 for the correction", "known_error": "Twenty-nine levels of Ti to Cu, nearly all in tetrahedral semiconductors, were 0.2 eV from measured ones on average, but both in gaps of over 3.5 eV were 0.8 too high; formation energies were 0.5 eV off for Schottky and Frenkel pairs, nearly all in halides, and a like calculation of neutral oxygen vacancies was 0.8 eV off; those tests had no larger supercell and no 4d or 5d guest."}, "notes": ["Where Ir has a partly filled d or f shell, its levels are less sure, since r²SCAN misplaces such a shell.", "Each charge's spin was chosen at a k-point that splits degenerate levels, and in PBEsol unless another came close there, so a higher one may be the true one. Only the nearest neighbours are listed, so longer bonds may be left out.", "Spin–orbit coupling is left out, though it is strong in the 5d shell of Ir, so any level or spin that involves that shell is less sure."], "caution": "Some of these results are doubtful; see the notes after them.", "structure": {"origin_choice": 2, "cell": {"a": 5.444}, "sites": [["Si", "8a", 0.125, 0.125, 0.125]], "relaxed_in": "r²SCAN", "starting_structure": "a measured one from the Crystallography Open Database"}, "values": {"host_band_gap_eV": 1.15, "stable_charges": [1, 0, -1], "transition_levels": [{"charges": "+1/0", "above_valence_band_eV": 0.54, "below_conduction_band_eV": 0.6}, {"charges": "0/-1", "above_valence_band_eV": 0.95, "below_conduction_band_eV": 0.2}], "formation_energy_with_fermi_level_at_valence_band_top_eV": {"+1": 1.63, "0": 2.17, "-1": 3.12, "-2": 4.58}, "formation_energy_with_fermi_level_in_mid_gap_eV": 2.17, "growth_for_these_energies": {"favours_the_defect": "most", "chemical_potentials_from_elements_at_0_K_eV": {"Ir": -1.78, "Si": 0.0}, "in_equilibrium_with": ["solid Ir₃Si₅ from the Materials Project"]}, "unpaired_electrons": {"+1": 0, "0": 1, "-1": 0}, "capture_of_a_carrier": {"charge_before": 1, "captures": "electron", "zero_phonon_line_eV": 0.6, "relaxation_energy_eV": 0.17, "mean_phonon_energy_meV": 35, "huang_rhys_factor": 4.8, "classical_barrier_to_nonradiative_capture_eV": 0.29, "emission_peak_if_radiative_eV": 0.44, "emission_width_at_300_K_eV": 0.23}}, "measured": ["Measured on Si (Fd-3m): defect level below the conduction band 0.62 eV (for Ir, donor, substitutional, DLTS).", "Measured on Si (Fd-3m): defect level below the conduction band 0.24 eV (for Ir, acceptor, substitutional, DLTS)."], "ground_state": {"method": "r²SCAN", "program": "our DFT code", "energy_above_hull_meV_per_atom": 0, "magnetic_order": "none"}, "notes_on_the_results": {"notes": ["Charges from +1 to −3 were calculated, in a supercell of 54 atoms whose images lie 11.5 Å apart. There, at one mean-value k-point, away from Γ, VASP relaxed 16 defect structures with PBEsol, and then, with r²SCAN, the best at each charge that the defect held. A relaxation stops, often at its first step in the second functional, once it is predicted to gain under 4 meV more in the first or 8 meV in the second, and that gain is counted. One that runs out of steps may have up to 50 meV left. The size correction (after Kumagai and Oba) uses a static permittivity of 11.7.", "Aligned by the mean electrostatic potential, HSE06's valence-band top lies 0.27 eV below r²SCAN's, and its conduction-band bottom 0.09 eV above r²SCAN's, whose gap is 0.79 eV with the supercell's settings. Unless it is said below, a deep level stays put while those edges move, so its depth changes by that edge's shift.", "With r²SCAN, VASP also relaxed the states that are stable or nearly so in a larger supercell, of 128 atoms whose images lie 15.4 Å apart, and corrected them likewise. That changed their energies by −0.03 eV at +1, +0.12 eV at 0 and +0.24 eV at −1. The results include those changes, while the structures, the relaxation that follows a capture and any other state's energy are the first cell's. Counting from the valence-band top, the first cell alone gave (+1/0) at 0.39 eV; (0/−1) at 0.83 eV. A still larger cell might move (+1/0), (0/−1) and the formation energy by up to as much again, either way.", "At a charge of −1, it has 4 Si at 2.29 Å, where Si had 4 Si at 2.36 Å, and lies 0.3 Å off the site. At a charge of 0, with one unpaired electron and 43% of the atoms' spin on one Ir, it has 4 Si at 2.31 Å, where Si had 4 Si at 2.36 Å. At a charge of +1, it has 4 Si at 2.33 Å, where Si had 4 Si at 2.36 Å.", "At a charge of +1 the defect can capture an electron from the conduction-band bottom, which frees 0.60 eV. The atoms then move, by 2.5 amu^½ Å in mass-weighted distance, and give 0.17 eV to phonons, so the emission peaks at 0.44 eV. By the forces that set off that motion, the phonons' mean energy is 35 meV, and so the Huang–Rhys factor is 4.8. That makes the band 0.18 eV wide at half its height in the cold, and 0.23 eV at 300 K. The two states' parabolas cross 0.29 eV up, which is the classical barrier to capture without light. Any error in HSE06's gap passes into these energies. Stiff modes rule the phonons' mean energy, so the Huang–Rhys factor is a lower bound. This isn't the light of a transition within Ir's own d or f shells, which wasn't calculated. In our tests in GaN, this method's emission peaks were 0.15 to 0.9 eV too low.", "With the Fermi level at the valence-band top, the formation energy is 6.65 eV at a charge of −3. By these runs that charge is never stable, and in a larger cell the defect may not keep it.", "The functionals r²SCAN, HSE06 and DD-RSH-CAM agree that this defect can turn positive (a donor level) or negative (an acceptor level), and that it is stable at a charge of +1, 0 and −1. A level counts here however deep it is, and needn't dope the crystal. Of the levels that can be compared, (0/−1) differs most: r²SCAN, HSE06 and DD-RSH-CAM put it 83%, 80% and 84% of the way up their gaps, and differ by 4% of the gap. These results aren't independent: each hybrid starts from r²SCAN's structures and spins and tries no other charge, and r²SCAN takes HSE06's band edges.", "Across a series of dopants on Si's site in this crystal, r²SCAN, HSE06 and DD-RSH-CAM agree on the trend of the levels that all three give as values. Among 11 dopants, 61 pairs of those levels have the same charges and lie at least 5% of the gap apart in some functional, and all three put 61 of these pairs in the same order. That leaves out any level that one of them doesn't settle, on which they may agree less. On whether a dopant can turn positive, negative, both or neither anywhere in the gap, they agree for 14 of the 19 whose stable charges all three give.", "The remaining notes are on the crystal's structure and ground state.", "At its size, the gap in r²SCAN is typically 20 to 40% too narrow, by our tests, and can be under half the real one."]}, "run_times": {"this_property": ["Our DFT code, r²SCAN single point (2 atoms, 6×6×6 k-mesh): 5 s on 4 vCPUs (Intel Xeon).", "Our DFT code, HSE06 single point with band energies (2 atoms, 7×7×7 k-mesh, bands at 3 k-points): 4 s on 16 vCPUs (Intel Xeon).", "Our DFT code, r²SCAN single point with band energies (2 atoms, 432 k-points, bands at 4 k-points): 5 s on 4 vCPUs (Intel Xeon).", "Our DFT code, r²SCAN DFPT Γ-point phonons, permittivity and Born charges with their ground state (2 atoms, 7×7×7 k-mesh, 12×12×12 k-mesh for the density and further k-points of its own for the field's response): 14 s on 4 vCPUs (Intel Xeon).", "pydefect, finite-size charge corrections, 20 runs: 1 to 3 s each on 4 vCPUs (AMD EPYC), summing to 42 s.", "Its runs, timed or not, include those on the perfect crystal, and any on an element, but not those behind its hull of competing phases."]}}